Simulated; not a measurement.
{"material": "C2/m TiO(001) on Pmmn TaNi₃(010)", "family": "joints between two conductors", "design": {"substrate": "TaNi3", "film": "TiO", "fit": 1}, "method": "One abrupt interface between two stoichiometric slabs in vacuum, at 0 K, with the film strained to the substrate. Indices are on the axes of each space group's standard setting. Each crystal was relaxed beforehand in r²SCAN+rVV10 in VASP. The learned potential PET-MAD ranked its faces and endings, and with D3 chose the arrangement, and but for magnetic metals and some other magnets set the film's thinning and inner displacements and each slab's far face, which DFT holds as they are. r²SCAN+rVV10 in our DFT code (PAW, 480 eV, dipole correction) relaxed up to 6 Å on each side of the interface, and the same atoms of each slab alone, for up to three pairs of endings. The values are those of the pair with the highest work of separation less the cost of its two cuts, which is the potential's less what the bare slabs gain in DFT.", "check_against_measurements": {"summary": "The works were compared with published values for 30 pairs. The 6 pairs of solid elements, whose values rest on estimated surface energies, were 0.27 J/m² off (root mean square), but the 24 of a metal on a carbide, nitride or boride, mostly measured as liquid drops and then raised by 28% (the median by which the solid metals' calculated surface energies exceed their liquids' measured surface tensions), were 1.3 J/m² too high on average, and their differences hardly beat predicting none (1.15 against 1.26 J/m²). The work functions of 41 faces, nearly all of elements, were 0.31 eV off, and 0.11 eV too low on average. Works between other compounds, and the distance, are unchecked. About a fifth of the library was added after this comparison: most of its magnets, ordered alloys and semimetals, every crystal of over 24 atoms, and those with Pr, Nd or a noble gas.", "properties": {"work of separation": {"bar": "missed, with an error in a change of 1.18 J/m², against a bar of 0.45 and 1.44 for predicting no change", "least_change_taken_as_resolved": "1.45 J/m²"}, "contact potential": {"bar": "missed, with an error in a change of 0.41 eV, against a bar of 0.30 and 0.82 for predicting no change", "least_change_taken_as_resolved": "0.45 eV"}}}, "warnings": ["Nothing tests how far the two crystals would react in time, or whether this interface could be grown. Other faces, endings or oxygen contents can give very different values."], "substrate": {"formula": "TaNi3", "space_group": "Pmmn", "lattice_lengths_A": [4.198, 5.043, 4.493], "face": "(010)", "cells_in_the_ending": 1, "outer_planes_before_relaxing": "Ni₂, TaNi at 1.3 Å, Ni₂ at 2.5 Å", "on_the_relaxed_bare_face": "each element's outermost atom lies at a depth of 0.0 Å for Ni and 1.2 Å for Ta", "bare_work_function_eV": 4.77}, "film": {"formula": "TiO", "space_group": "C2/m", "lattice_lengths_A": [9.291, 4.128, 5.825], "face": "(001)", "cells_in_the_ending": 1, "outer_planes_before_relaxing": "TiO, TiO at 0.9 Å, Ti at 1.8 Å, TiO at 2.7 Å", "on_the_relaxed_bare_face": "each element's outermost atom lies at a depth of 0.0 Å for O and 0.1 Å for Ti", "note": "The lattice lengths are the unstrained crystal's, and the bare levels the strained film's.", "bare_work_function_eV": 2.84}, "fit": "2 cells of TiO(001) on 2 of TaNi₃(010), with [010] along [100], in 37.7 Å² and 100 atoms; the film is strained by +1.7% and −3.3% in the plane and +0.5% along its normal", "values": {"work_of_separation_J_per_m2": 3.74, "shortest_distance_across_A": 2.04, "contact_potential_eV": -1.93}, "standard_errors": {}, "definitions": {"work_of_separation_J_per_m2": "The energy to part the interface into two relaxed slabs, with the film still strained.", "shortest_distance_across_A": "The shortest distance between an atom of the substrate and one of the film.", "contact_potential_eV": "The film's work function less the substrate's, on the bare faces that join."}, "search": ["the learned potential PET-MAD, with D3's dispersion, relaxed 96 placings of 6 pairs of endings, and has a work of separation of 3.85 J/m² for this one", "TaNi₃ ends, before relaxing and in one cell of its face, in Ni₂, TaNi at 1.3 Å, Ni₂ at 2.5 Å", "TiO ends, before relaxing and in one cell of its face, in TiO, TiO at 0.9 Å, Ti at 1.8 Å, TiO at 2.7 Å"], "other_endings": ["in the same DFT with TaNi₃ ending in TaNi, Ni₂ at 1.3 Å, TaNi at 2.5 Å, which ranks 0.26 J/m² behind: contact potential −1.04 eV and work of separation 3.48 J/m², with a bare work function of 3.87 eV for TaNi₃ and O–Ta nearest across (its joined cell's furthest atom, of Ti, moved 0.66 Å)", "in the same DFT with TaNi₃ ending in Ni, TaNi at 1.3 Å, Ni₂ at 2.5 Å (the cut goes through a plane of Ni₂, and leaves it partly filled, with Ni), which ranks 0.50 J/m² behind: contact potential −1.59 eV and work of separation 3.49 J/m², with a bare work function of 4.43 eV for TaNi₃ and O–Ni nearest across (its joined cell's furthest atom, of Ti, moved 0.50 Å)"], "bonding": "shortest distance across 2.04 Å (O–Ni, the film's atom first); contacts within 1.17 times their covalent radii and 0.7 Å of both atoms' shortest: O–Ni 5.3 per nm² at 2.04 Å, Ti–Ni 26.5 per nm² at 2.39–2.76 Å", "structure": {"cell_A": [[4.198, 0.0, 0.0], [0.0, 8.986, 0.0], [0.0, 0.0, 43.2]], "symbols": "Ta Ni Ni Ni Ta Ni Ni Ni Ta Ni Ni Ni Ta Ni Ni Ni Ta Ni Ni Ni Ta Ni Ni Ni Ta Ni Ni Ni Ta Ni Ni Ni Ta Ni Ni Ni Ta Ni Ni Ni O O Ti Ti O Ti O Ti Ti O O O Ti Ti O Ti O Ti Ti O O O Ti Ti O Ti O Ti Ti O O O Ti Ti O Ti O Ti Ti O O O Ti Ti O Ti O Ti Ti O O O Ti Ti O Ti O Ti Ti O", "substrate_atoms": 40, "positions_from_the_learned_potential_A": [[2.1, 3.85, 7.47], [4.2, 0.77, 7.36], [2.1, 1.55, 8.55], [4.2, 2.94, 8.55], [4.19, 0.68, 9.81], [2.1, 3.68, 9.84], [4.2, 2.96, 11.1], [2.1, 1.54, 11.11], [2.1, 3.82, 12.37], [0.0, 0.81, 12.37], [2.1, 1.54, 13.62], [0.0, 2.96, 13.62], [4.19, 0.67, 14.89], [2.11, 3.68, 14.88], [0.01, 2.94, 16.11], [2.08, 1.54, 16.15], [2.1, 3.82, 17.38], [4.14, 0.77, 17.44], [1.9, 1.63, 18.61], [4.02, 2.94, 18.61], [2.1, 8.34, 7.47], [4.2, 5.26, 7.36], [2.1, 6.04, 8.55], [4.2, 7.43, 8.55], [4.19, 5.17, 9.81], [2.1, 8.18, 9.84], [4.2, 7.45, 11.1], [2.1, 6.03, 11.11], [2.1, 8.31, 12.37], [0.0, 5.31, 12.37], [2.1, 6.03, 13.62], [4.2, 7.45, 13.62], [0.01, 5.16, 14.88], [2.09, 8.18, 14.88], [4.2, 7.43, 16.11], [2.13, 6.04, 16.15], [2.1, 8.31, 17.38], [0.07, 5.27, 17.44], [2.31, 6.12, 18.61], [0.18, 7.43, 18.61], [1.04, 1.9, 35.84], [3.15, 3.68, 34.98], [1.06, 3.55, 35.12], [3.15, 5.53, 34.22], [1.05, 5.36, 34.1], [3.15, 2.69, 33.19], [3.15, 4.48, 32.31], [1.05, 4.33, 32.26], [1.05, 1.78, 31.35], [3.15, 1.71, 31.34], [1.05, 3.56, 30.42], [3.15, 5.35, 29.5], [1.05, 5.33, 29.44], [1.05, 2.71, 28.59], [3.15, 2.62, 28.51], [3.15, 4.4, 27.63], [1.06, 1.69, 26.74], [1.05, 6.09, 26.66], [1.05, 3.48, 25.82], [3.15, 3.46, 25.76], [1.04, 5.27, 24.84], [1.04, 2.61, 23.93], [3.13, 2.55, 23.88], [0.99, 4.5, 23.0], [3.1, 4.32, 22.91], [1.06, 1.66, 22.1], [0.98, 3.48, 21.23], [3.05, 3.31, 20.93], [0.64, 5.05, 19.93], [2.83, 5.26, 20.35], [3.14, 6.39, 35.84], [1.05, 8.17, 34.98], [3.16, 8.05, 35.12], [1.05, 1.04, 34.22], [3.15, 0.87, 34.1], [1.05, 7.18, 33.19], [1.05, 8.97, 32.31], [3.15, 8.82, 32.26], [3.15, 6.27, 31.35], [1.05, 6.21, 31.34], [3.15, 8.05, 30.42], [1.06, 0.86, 29.5], [3.15, 0.84, 29.44], [3.15, 7.21, 28.59], [1.06, 7.11, 28.51], [1.06, 8.89, 27.63], [3.16, 6.18, 26.74], [3.15, 1.6, 26.66], [3.15, 7.97, 25.82], [1.05, 7.95, 25.76], [3.16, 0.77, 24.84], [3.16, 7.1, 23.93], [1.07, 7.04, 23.88], [3.21, 0.01, 23.0], [1.1, 8.82, 22.91], [3.13, 6.15, 22.09], [3.21, 7.97, 21.23], [1.14, 7.8, 20.95], [3.56, 0.55, 19.93], [1.38, 0.77, 20.35]], "relaxed_positions_A": [[2.1, 3.85, 7.47], [4.2, 0.77, 7.36], [2.1, 1.55, 8.55], [4.2, 2.94, 8.55], [4.19, 0.68, 9.81], [2.1, 3.68, 9.84], [4.2, 2.96, 11.1], [2.1, 1.54, 11.11], [2.1, 3.82, 12.37], [0.0, 0.81, 12.37], [2.1, 1.53, 13.63], [0.0, 2.96, 13.62], [4.19, 0.67, 14.89], [2.11, 3.68, 14.89], [0.01, 2.93, 16.12], [2.07, 1.53, 16.15], [2.11, 3.8, 17.38], [4.13, 0.78, 17.44], [1.91, 1.6, 18.61], [4.04, 2.91, 18.63], [2.1, 8.34, 7.47], [4.2, 5.26, 7.36], [2.1, 6.04, 8.55], [4.2, 7.43, 8.55], [4.19, 5.17, 9.81], [2.1, 8.18, 9.84], [4.2, 7.45, 11.1], [2.1, 6.03, 11.11], [2.1, 8.31, 12.37], [0.0, 5.31, 12.37], [2.1, 6.03, 13.63], [4.2, 7.45, 13.62], [0.01, 5.16, 14.89], [2.09, 8.17, 14.89], [4.19, 7.43, 16.12], [2.13, 6.02, 16.15], [2.1, 8.29, 17.38], [0.07, 5.27, 17.44], [2.29, 6.09, 18.61], [0.17, 7.41, 18.63], [1.04, 1.98, 35.87], [3.14, 3.76, 35.01], [1.05, 3.64, 35.15], [3.14, 5.62, 34.25], [1.04, 5.45, 34.13], [3.14, 2.78, 33.22], [3.15, 4.57, 32.34], [1.05, 4.42, 32.29], [1.05, 1.86, 31.38], [3.14, 1.8, 31.37], [1.05, 3.65, 30.45], [3.15, 5.44, 29.53], [1.05, 5.41, 29.47], [1.05, 2.8, 28.62], [3.15, 2.7, 28.54], [3.15, 4.49, 27.66], [1.05, 1.77, 26.77], [1.05, 6.18, 26.69], [1.04, 3.56, 25.85], [3.15, 3.54, 25.79], [1.05, 5.34, 24.87], [1.02, 2.71, 23.95], [3.11, 2.61, 23.91], [0.98, 4.6, 23.01], [3.08, 4.34, 22.9], [0.99, 1.7, 22.14], [0.94, 3.51, 21.28], [3.01, 3.26, 20.94], [0.61, 5.01, 19.93], [2.81, 5.25, 20.39], [3.13, 6.48, 35.87], [1.04, 8.25, 35.01], [3.15, 8.13, 35.15], [1.04, 1.13, 34.25], [3.14, 0.95, 34.13], [1.04, 7.27, 33.22], [1.05, 9.06, 32.34], [3.15, 8.91, 32.29], [3.14, 6.36, 31.38], [1.04, 6.29, 31.37], [3.15, 8.14, 30.45], [1.05, 0.95, 29.53], [3.15, 0.92, 29.47], [3.15, 7.29, 28.62], [1.05, 7.2, 28.54], [1.05, 8.98, 27.66], [3.15, 6.27, 26.77], [3.15, 1.69, 26.69], [3.14, 8.06, 25.85], [1.05, 8.04, 25.79], [3.14, 0.85, 24.87], [3.17, 7.21, 23.95], [1.08, 7.1, 23.91], [3.21, 0.11, 23.01], [1.11, 8.83, 22.9], [3.19, 6.19, 22.14], [3.24, 8.0, 21.28], [1.18, 7.76, 20.96], [3.59, 0.52, 19.93], [1.39, 0.76, 20.39]], "largest_force_eV_per_A": 0.052}, "run_times": ["structure search with the learned potential PET-MAD and D3 (100 atoms): 318 s on 16 vCPUs (AMD EPYC).", "r²SCAN+rVV10 relaxation of a slab in our DFT code, 7 runs (40 to 100 atoms): 40 to 264 s each on 16 vCPUs (AMD EPYC, Intel Xeon).", "r²SCAN+rVV10 single point of a slab in our DFT code, 7 runs (40 to 100 atoms): 58 to 261 s each on 16 vCPUs (AMD EPYC, Intel Xeon)."]}